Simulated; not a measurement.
{"property": "adsorption energy", "adsorbate": "O3", "adsorbate_name": "ozone", "adsorbate_formula": "O3", "surface": "bare θ-TaN(0001), ending in Ta", "series": ["Adsorption of oxidants on bare θ-TaN(0001), ending in Ta, changing the oxidant", "Adsorption of O3 on the bare close-packed faces of TiN, TaN and WC, changing the compound"], "definition": "The energy of the slab with one adsorbate, less those of the relaxed clean slab and the free adsorbate, so that a negative one means binding. It has no zero-point, thermal or spin–orbit term.", "method": "Plane-wave PAW DFT, with a dipole correction and Gaussian smearing of 0.2 eV, extrapolated to none. r²SCAN+rVV10 relaxed the slabs at a cutoff of 570 eV with a shifted 2×2 mesh, and their energies are single points with a shifted 3×3 mesh. rev-vdW-DF2 and vdW-DF2 each relaxed the lowest structure and its references again, with no search of its own (so a looser form may be lower in it) and with the slab scaled to its own lattice, at 510 eV (570 for vdW-DF2). The free adsorbate is in a box, at Γ with 0.01 eV of smearing. The DFT code's cutoffs are the middle of a smooth edge, and its single points have its search for lower electronic states. The slab's runs have no spin.", "slab": "The slab was cut from the bulk crystal, with 7 atomic layers, and Ta outermost on both sides. The lowest 3 are held at the bulk's places. Its cell has 48 Ta and 36 N, and one adsorbate on one side, which is 1.12 per nm².", "search": "The learned potential PET-MAD with D3 and another learned potential proposed poses from 208 starts and 24 further moves. DFT took a few steps in 6 trials, and went on to relax 3. The search was for the whole molecule, and didn't look for its reactions, whose products may lie much lower. Starts were put in contact, so a barrier may lie between the gas and a structure here.", "known_errors": "Against 5 measured energies of small molecules on RuO₂, IrO₂ and TiN, r²SCAN+rVV10 failed our check. It missed them by 0.47 eV on average (41% of their mean), mostly binding too strongly. The other methods' errors in the energies were 31% in rev-vdW-DF2, 17% in vdW-DF2 and 36% in RPBE. None of those adsorbates split or took the slab's atoms. Against the RPA on its own structures, on Cu, Ru, Mo and TiN, r²SCAN+rVV10 bound molecules more strongly by 0.42 eV on average (44%, in 38 cases), and atoms and radicals by 0.45 eV (12%, in 17). rev-vdW-DF2 did so by 21% and 13%. In 70 random cases, two searches that were at least as thorough as this one differed by over 0.05 eV in five (by up to 1.2 eV, or about 50%), and in a sixth only one of them found a minimum with the molecule whole. So a lower structure is missed in a few per cent or more. In 25 cases, 1.3 to 2 times the area moved the energy by 0.02 eV on average (1%), and 0.19 at most. On ten metallic faces two more held layers moved CO's and O's energies by 0.06 eV on average (2%), and by 0.13 at most.", "notes": ["θ-TaN has the structure of WC, and isn't the usual hexagonal phase, ε. Barrier films are mostly cubic or amorphous.", "The energies here count from a higher, metastable form."], "outcome": "No start stayed whole when DFT relaxed it, even one that began with no bond to the surface, so there is no value for the whole adsorbate. The rest is for the lowest product of those starts or of the same at other sites, which needn't be the lowest that there is.", "energy_of_that_product_eV": {"r²SCAN+rVV10": -19.12, "rev-vdW-DF2": -17.89, "vdW-DF2": -17.78}, "agreement": "The 3 functionals agree on the sign. They span 1.34 eV, or 7% of r²SCAN+rVV10's value.", "in_r²SCAN+rVV10": {"geometry": {"about": "A bond here is a distance within 0.4 Å of the sum of two covalent radii, or 0.3 Å with H.", "binding": "It is split into 3 × O (bonded to the surface's Ta). Within the adsorbate 2 O–O bonds opened.", "bonds_to_the_surface": {"adsorbate O (which had bonds to 2 O) to surface Ta (which had 3 N among its neighbours)": {"ang": [1.99, 2.06, 2.09], "bond_index_ICOBI": [0.71, 0.59, 0.53]}, "adsorbate O (which had bonds to 1 O) to surface Ta (which had 3 N among its neighbours)": {"ang": [2.02, 2.04, 2.04, 2.05, 2.06, 2.08], "bond_index_ICOBI": [0.67, 0.62, 0.61, 0.6, 0.6, 0.55]}}, "height_of_its_lowest_O_over_the_outermost_Ta_ang": 1.17, "largest_move_in_the_slab_but_for_H_ang": {"Ta": 0.04}, "shortest_distance_to_its_periodic_images_ang": 5.14}, "rVV10's_term_within_the_whole_eV": -0.3, "bader_charges_e": {"net_on_the_adsorbate's_atoms": -3.69, "at_its_closest_bonds_before_and_after": {"adsorbate O (which had bonds to 1 O)": [-0.12, -1.23], "adsorbate O (which had bonds to 2 O)": [0.23, -1.23], "surface Ta (which had 3 N among its neighbours)": [0.79, 1.24]}}, "dipole_of_the_free_adsorbate_debye": 0.65, "work_function_clean_and_covered_eV": [5.23, 5.14], "d_band_centre_of_the_clean_site_from_the_fermi_level_eV": {"Ta": 1.42}, "other_relaxed_structures": [{"binding": "It is split into 3 × O (bonded to the surface's Ta). Within the adsorbate 2 O–O bonds opened.", "energy_from_the_same_zero_eV": -17.94}], "structure": {"about": "In Å, from the slab's nearest atom, with z along the outward normal.", "cell_ang": [[10.15, 0.0, 0.0], [-5.075, 8.79, 0.0], [0.0, 0.0, 26.0]], "adsorbate": ["O -1.75 2.87 1.18", "O 0.78 1.41 1.17", "O -1.73 -2.93 1.18"], "nearest_atoms_of_the_slab": ["Ta 0.00 0.00 0.00", "Ta -2.59 1.46 0.02", "Ta -2.56 -1.47 0.02", "Ta -2.55 -4.38 0.00", "Ta -0.03 -2.95 0.02", "Ta -2.56 4.37 0.02", "Ta 2.49 1.47 0.01", "Ta -0.03 2.95 0.02", "N 0.82 1.47 -1.46", "N -1.73 -2.94 -1.47", "N -1.72 2.94 -1.46", "Ta 2.52 -1.50 -0.01", "Ta -5.13 2.90 -0.03", "Ta -5.12 -2.91 -0.03"]}}, "as_the_other_functionals_relaxed_it": {"rev-vdW-DF2": {"lattice_longer_by_percent": 0.3, "bond_from_its_O_to_Ta_ang": 2.01}, "vdW-DF2": {"lattice_longer_by_percent": 2.7, "bond_from_its_O_to_Ta_ang": 2.04}}, "orbital_levels_from_the_vacuum_eV": {"about": "An empty level within 1.2 eV of the vacuum is left out.", "r²SCAN+rVV10": {"free_adsorbate": {"highest_filled": -8.2, "lowest_empty": -6.0}}}, "runs_below": "They are those on the slab with its adsorbate, and any that ran out of memory. The references' had like inputs, and are left out with their warnings. The first steps were stopped after six on purpose, which the DFT code can call a failure.", "run_times": ["relaxations with a learned potential, and not DFT (87 atoms): 36 s on one shared H100.", "search for poses with the learned potential PET-MAD-S 1.6.0 and D3 (87 atoms): 341 s on 16 vCPUs (AMD EPYC).", "r²SCAN+rVV10 first steps from several poses in the DFT code, 2 runs (87 atoms): 442 to 794 s each on 8 vCPUs (AMD EPYC).", "r²SCAN+rVV10 relaxation, 3 runs (87 atoms): 167 to 486 s each on 8 vCPUs (AMD EPYC).", "run in the DFT code that needed more memory, 2 runs: 405 to 678 s each on 8 vCPUs (AMD EPYC).", "r²SCAN+rVV10 single point (87 atoms): 377 s on 16 vCPUs (AMD EPYC).", "r²SCAN+rVV10 single point (87 atoms): 561 s on 8 vCPUs (AMD EPYC).", "rev-vdW-DF2 relaxation (87 atoms): 87 s on 8 vCPUs (AMD EPYC).", "rev-vdW-DF2 single point (87 atoms): 229 s on 8 vCPUs (Intel Xeon).", "vdW-DF2 relaxation (87 atoms): 134 s on 8 vCPUs (AMD EPYC).", "vdW-DF2 single point (87 atoms): 123 s on 8 vCPUs (AMD EPYC)."]}